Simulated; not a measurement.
{"formula": "Sc2Si", "space_group": "Pnma", "property": "Bader charges", "method": {"name": "r²SCAN, with Bader's analysis of the density", "program": "our DFT code", "known_error": "In our tests on over 100 crystals, our DFT code's and VASP's mean charges of an element differed by 0.01 e in the median, and by about 0.3 e at most, in perchlorates, where our DFT code's match a calculation with all the electrons."}, "notes": ["Sites are numbered by element in the order of the structure's list, and are given only where an element's atoms differ by 0.05 e or more.", "A Bader charge is not an oxidation state: in a salt it's usually smaller, and in an alloy it also counts how the atoms share the space.", "Our own script averages the atoms' charges, and gives any maximum of the density on a bond between two like atoms of a non-metal or metalloid to those atoms.", "Electrons between the atoms, as in an electride, count as an atom's unless the density has a maximum there.", "The remaining notes are on the crystal's structure and ground state.", "r²SCAN can give a metal moments that are too large, or that the real one lacks, and can choose the wrong order."], "values": {"mean_charges_e": {"Sc": 1.31, "Si": -2.62}, "charges_of_unlike_sites_e": {"Sc1": 1.38, "Sc2": 1.24}, "mean_basin_volumes_Å3": {"Sc": 13.5, "Si": 34.4}}, "structure": {"cell": {"a": 7.121, "b": 4.092, "c": 8.423}, "sites": [["Sc", "4c", 0.0352, 0.25, 0.1685], ["Sc", "4c", 0.1395, 0.25, 0.5631], ["Si", "4c", 0.2481, 0.25, 0.8715]], "relaxed_in": "r²SCAN", "starting_structure": "a calculated one from the Open Quantum Materials Database"}, "ground_state": {"method": "r²SCAN", "program": "our DFT code", "energy_above_hull_meV_per_atom": 58, "magnetic_order": "ferromagnetic"}, "run_times": {"this_property": ["Our DFT code, r²SCAN single point with Bader charges (12 atoms, 360 k-points, spin-polarised): 3.8 min on 16 vCPUs (AMD EPYC)."]}}